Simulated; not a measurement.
{"formula": "TiPtCuIn", "space_group": "F-43m", "property": "plasma frequency and Fermi velocity", "method": {"name": "r²SCAN", "program": "The DFT code and BoltzTraP2 26.3.1", "known_error": "In our tests on 28 metals, its plasma frequencies missed the measured ones by 13% in the median and were mostly too high, most of all in the magnets Fe and FeSn, at 1.7 and 2.6 times the measured."}, "notes": ["BoltzTraP2 interpolated the bands from 286 irreducible k-points. The sums over the Fermi surface are at 300 K, without spin–orbit coupling. The plasma frequency is Drude's, unscreened. All electrons are taken to have one mean free path λ, which isn't calculated. Correlations that make electrons heavier are left out."], "structure": {"cell": {"a": 6.324}, "sites": [["Ti", "4a", 0, 0, 0], ["Pt", "4c", 0.25, 0.25, 0.25], ["Cu", "4d", 0.75, 0.75, 0.75], ["In", "4b", 0.5, 0.5, 0.5]], "relaxed_in": "r²SCAN", "starting_structure": "a calculated one from the Open Quantum Materials Database"}, "values": {"plasma_frequency_eV": 2.38, "rms_fermi_velocity_1e5_m_per_s": 2.89, "resistivity_times_mean_free_path_1e-16_ohm_m2": 26.5}, "ground_state": {"method": "r²SCAN", "program": "dft", "energy_above_hull_meV_per_atom": 27, "magnetic_order": "none"}, "notes_on_the_results": {"notes": ["On their own k-mesh, these sums have 0.41 states per eV and atom at the Fermi level."]}, "run_times": {"this_property": ["r²SCAN single point with band energies, 5 runs (4 atoms, 9×9×9 k-mesh): from 7 s (bands at 56 k-points) to 19 s (bands at 320 k-points) on 4 vCPUs (AMD EPYC), summing to 69 s.", "BoltzTraP2, band interpolation and Boltzmann transport, 3 runs (4 atoms, 3 bands): from 5 s (56 irreducible k-points) to 6 s (286 irreducible k-points) on 4 vCPUs (AMD EPYC), summing to 16 s.", "Together these used 5.7 vCPU-minutes."]}}